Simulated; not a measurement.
{"formula": "BiPO4", "space_group": "P2_1/m", "property": "point defect", "of": {"defect": "interstitial H"}, "method": {"name": "HSE06 supercell at one k-point, with the atoms held where r²SCAN left them after a search in PBEsol, and corrected for its size", "program": "VASP 6.6.1, with our DFT code for the band gap and the permittivities, and pydefect 0.10.1 for the correction", "known_error": "Hydrogen's levels were 0.09 eV from measured ones on average in eight semiconductors, though in wide gaps it came out deep where a shallow state is also seen."}, "notes": ["Charges from +1 to −1 were calculated, in a supercell of 48 atoms whose images lie 9.5 Å apart. There, at one mean-value k-point, away from Γ, VASP relaxed eleven defect structures with PBEsol, and then, with r²SCAN, the best at each charge that the defect held. A relaxation stops, often at its first step in the second functional, once it is predicted to gain under 4 meV more in the first or 8 meV in the second, and that gain is counted. One that runs out of steps may have up to 50 meV left. The size correction (after Kumagai and Oba) uses a static permittivity of 9 to 33 by axis.", "Only its likeliest places were calculated, so a lower one may have been missed. Only the nearest neighbours are listed, so longer bonds may be left out.", "In such a compound of Bi, HSE06's gap may be too wide as well as too narrow, and the levels' depths err with it.", "The remaining notes are on the crystal's structure and ground state.", "With spin–orbit coupling a gap in r²SCAN is usually too narrow, so it needn't be nearer the real one than the gap without."], "caution": "Some of these results are doubtful; see the notes after them.", "values": {"host_band_gap_eV": 5.29, "stable_charges": [1, -1], "transition_levels": [{"charges": "+1/-1", "above_valence_band_eV": 3.93, "below_conduction_band_eV": 1.35}]}, "structure": {"cell": {"a": 4.729, "b": 7.105, "c": 4.883, "beta": 96.7}, "sites": [["Bi", "2e", 0.1627, 0.25, 0.1398], ["P", "2e", 0.6933, 0.25, 0.6259], ["O", "2e", 0.3675, 0.25, 0.605], ["O", "2e", 0.7639, 0.25, 0.324], ["O", "4f", 0.1741, 0.5801, 0.2094]], "relaxed_in": "r²SCAN", "starting_structure": "a calculated one from the Materials Project"}, "ground_state": {"method": "r²SCAN", "program": "our DFT code", "energy_above_hull_meV_per_atom": 0, "magnetic_order": "none"}, "notes_on_the_results": {"notes": ["VASP then ran HSE06 on four of the defect's structures and on the perfect cell, with the atoms held. Those are the states that were stable in r²SCAN or might become so, and the hybrid hasn't tested any other charge. The valence-band top is the perfect cell's highest level, moved by r²SCAN's step from its k-point to the true top, and the gap of 5.3 eV is HSE06's by our DFT code. These values leave out spin–orbit coupling, which narrows the ground state's gap by 0.65 eV.", "As the Fermi level rises through the gap, the defect's charge goes from +1 to −1. (+1/−1) lies 3.93 eV above the valence-band top and 1.35 eV below the conduction-band bottom. It takes more than one electron at once (negative U), and there the charge 0 lies 0.70 eV higher.", "Counting from the valence-band top, the study from r²SCAN's energies, in the same gap, has (+1/−1) at 3.74 eV.", "At a charge of +1, it has 1 O at 1.01 Å. At a charge of −1, it has 2 Bi at 1.96 to 2.28 Å and 1 O at 2.38 Å.", "At a charge of −1 at least one starting structure didn't settle, or rearranged the whole cell, and is left out.", "The remaining notes are on the crystal's structure and ground state.", "The crystal's relaxation moved far from the starting structure.", "Without spin–orbit coupling, a wide gap in r²SCAN of an oxide of Bi is typically within about 10% of the measured edge of absorption."]}, "run_times": {"this_property": ["Our DFT code, r²SCAN single point (12 atoms, 60 k-points): 10 s on 4 vCPUs (Intel Xeon).", "Our DFT code, HSE06 single point with band energies (12 atoms, 45 k-points, bands at 8 k-points): 61 s on 16 vCPUs (AMD EPYC).", "Our DFT code, r²SCAN single point with band energies (12 atoms, 108 k-points, bands at 4 k-points): 9 s on 4 vCPUs (AMD EPYC).", "Our DFT code, r²SCAN DFPT Γ-point phonons, permittivity and Born charges with their ground state (12 atoms, 60 k-points, further k-points of its own for the field's response): 26 s on 16 vCPUs (AMD EPYC).", "pydefect, finite-size charge corrections, 21 runs: 2 to 4 s each on 4 vCPUs (AMD EPYC), summing to 50 s.", "Its runs, timed or not, include those on the perfect crystal, and the semilocal search for the defect's structures."]}}